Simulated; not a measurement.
{"formula": "Nb12Zn3Sn", "space_group": "Pmmm", "property": "Mössbauer parameters", "of": {"nucleus": "119Sn"}, "method": {"name": "r²SCAN", "program": "dft", "known_error": "In our tests its isomer shifts missed 27 measured ones by 0.12 mm/s on average, and its splittings were typically a quarter off, and too large for tin(II)."}, "notes": ["The parameters are for atoms at rest. Velocities are for the γ ray of 23.87 keV. The splitting has the sign of eQVzz, for the excited level's tabulated quadrupole moment Q of −132 mb (Stone, IAEA, INDC(NDS)-0833, 2021).", "The isomer shift is against CaSnO₃ or SnO₂, from the density at the nucleus by a straight line that is fitted to the measured shifts of 27 sites. How well it ranks similar crystals hasn't been tested.", "Spin–orbit coupling is left out, which can move the gradients at and beside Sn. In our tests it moved some heavy elements' by next to nothing, and Bi's in Bi₂Se₃ by over half."], "structure": {"cell": {"a": 5.189, "b": 5.19, "c": 10.385}, "sites": [["Nb", "2m", 0, 0.2548, 0], ["Nb", "2n", 0, 0.2397, 0.5], ["Nb", "2s", 0.5, 0, 0.1211], ["Nb", "2s", 0.5, 0, 0.3681], ["Nb", "4x", 0.2469, 0.5, 0.2437], ["Zn", "1f", 0.5, 0.5, 0], ["Zn", "2q", 0, 0, 0.2507], ["Sn", "1h", 0.5, 0.5, 0.5]], "relaxed_in": "r²SCAN", "starting_structure": "a calculated one from the Alexandria database"}, "values": {"sites": {"Sn": {"isomer_shift_mm_per_s": 1.44, "quadrupole_splitting_mm_per_s": -0.14, "Vzz_1e21_V_per_m2": 1.51, "asymmetry": 0.74, "Vzz_axis": "along c"}}}, "ground_state": {"method": "r²SCAN", "program": "dft", "energy_above_hull_meV_per_atom": 68, "magnetic_order": "none"}, "notes_on_the_results": {"notes": ["By Löwdin's projections, Sn's valence shell holds 1.19 s and 3.02 p electrons, of which the p orbital along the axis of Vzz holds 1.01 electrons, and the two across it 1.01 each on average. These counts move charge from anions to cations, so they compare only between sites with like neighbours, and to about 0.03 electron. In our tests an imbalance of under 0.2 electron followed the gradient poorly. In a few test crystals an s electron was worth about +3.6 mm/s of shift, and a p electron −0.4."]}, "run_times": {"this_property": ["r²SCAN single point with electric field gradients, 2 runs (16 atoms): 19 s (320 k-points) and 45 s (648 k-points) on 16 vCPUs (Intel Xeon).", "r²SCAN single point (16 atoms, 320 k-points): 47 s on 16 vCPUs (Intel Xeon).", "Together these used 30 vCPU-minutes."]}}